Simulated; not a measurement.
{"formula": "Ca2NiPdSn4", "space_group": "Amm2", "property": "orbital make-up of the electronic states", "method": {"name": "r²SCAN, with Löwdin's projections of the states", "program": "our DFT code", "known_error": "In our tests on 61 crystals, our DFT code and VASP agreed within 0.05 eV on a centre and 1 point on a share nine times in ten, but another choice of orbitals often changes a share by 10 to 60% of itself, and typically moves a centre by 0.1 eV, or by 0.3 for an early metal's d and 0.7 for a metal's p."}, "notes": ["Our DFT code projects the states on free atoms' orbitals, made orthogonal by Löwdin's method, and our own script averages over energy, so counts and shares are approximate.", "A shell's centre is the mean energy of the middle 80% of its filled states, over all its element's atoms, and its marks are the means around their 10% and 90% points. Its count includes its share of the bonds, so a formally empty shell has one too.", "Energies are from the Fermi level, and states are counted down to −12 eV, or −17 for Sn 5s and Sn 5p. A shell may have gaps between its marks, so its centre is a mean and needn't be a level. Weight in a distant band can pull a mark far out, and the centre too.", "Densities of states are of both spins, and are converged to about 5%, except beside narrow peaks and in dips. Those at the Fermi level are averaged over about 0.1 eV, so beside a steep edge they take in its tail.", "The rest of the states lies in shells that aren't named, such as most elements' outer s, or in no orbital, as between the atoms. Most metals' empty p shells aren't projected on, so their neighbours' counts and shares take in part of that weight.", "The empty d shell of Ca is projected on for the shares, and not for the counts.", "The d shell of Ca is wide enough to take in part of the neighbours' states, so its weight at the Fermi level can be too high.", "These states are calculated without spin–orbit coupling, which would split Sn 5p."], "structure": {"cell": {"a": 7.406, "b": 4.318, "c": 11.248}, "sites": [["Ca", "2a", 0, 0, 0], ["Ca", "2b", 0.5, 0, 0.1271], ["Ni", "2a", 0, 0, 0.2693], ["Pd", "2b", 0.5, 0, 0.8551], ["Sn", "4c", 0.1976, 0, 0.7075], ["Sn", "4c", 0.2882, 0, 0.4143]], "relaxed_in": "r²SCAN", "starting_structure": "a calculated one from the Open Quantum Materials Database"}, "values": {"filled_shells": {"Ni 3d": {"electrons_per_atom": 9.0, "centre_eV": -1.91, "lower_mark_eV": -2.9, "upper_mark_eV": -1.1}, "Pd 4d": {"electrons_per_atom": 9.4, "centre_eV": -3.73, "lower_mark_eV": -5.0, "upper_mark_eV": -2.3}, "Sn 5s": {"electrons_per_atom": 1.6, "centre_eV": -7.55, "lower_mark_eV": -9.9, "upper_mark_eV": -2.4}, "Sn 5p": {"electrons_per_atom": 3.0, "centre_eV": -3.12, "lower_mark_eV": -6.7, "upper_mark_eV": -0.8}}, "states_at_the_fermi_level_per_eV_per_atom": 0.33, "mean_states_per_eV_per_atom_in_ranges_from_the_fermi_level": {"−1.5 to 0 eV": 0.51, "−0.3 to 0 eV": 0.32, "0 to 0.3 eV": 0.35, "0 to 1.5 eV": 0.43}, "shares_at_the_fermi_level_percent": {"Sn 5p": 43, "Ca 3d": 19, "Ni 3d": 14, "Sn 5s": 10, "Pd 4d": 6, "the rest": 8}, "states_at_the_fermi_level_per_eV_per_atom_of_its_element": {"Ca 3d": 0.26, "Ni 3d": 0.37, "Pd 4d": 0.15, "Sn 5s": 0.067, "Sn 5p": 0.28}}, "ground_state": {"method": "r²SCAN", "program": "our DFT code", "energy_above_hull_meV_per_atom": 10, "magnetic_order": "none"}, "notes_on_the_results": {"notes": ["Within 1.5 eV of the Fermi level the density of states, per eV and atom and averaged over about 0.1 eV, is highest (1.02) at the lower end of that range. Within 1.5 eV of the Fermi level it is lowest (0.29) at +0.55 eV."]}, "run_times": {"this_property": ["Our DFT code, r²SCAN single point with density of states, 2 runs (8 atoms, 405 k-points, 2,304-point k-mesh for the density of states): 45 to 61 s each on 16 vCPUs (AMD EPYC).", "Of these, the runs added for the analysis of the shells (methods run: r²SCAN) used 12 vCPU-minutes.", "Of these, the runs added for the analysis of the Fermi level (methods run: r²SCAN) used 16 vCPU-minutes.", "A calculation may also rest on runs that weren't added for it."]}}